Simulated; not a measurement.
{"material": "amorphous Ba₀.₆Al₀.₄O₀.₇₃N₀.₃₁ on GaN", "family": "amorphous insulators on GaN and silicon carbide", "design": {"channel": "GaN", "host": "Ba", "guest": "Al", "share": 0.4, "nitrogen": 0.3}, "what": "one periodic stack of amorphous Ba₀.₆Al₀.₄O₀.₇₃N₀.₃₁ and GaN(0001), with two interfaces", "formula": "Al22Ba33Ga120H18N140O45", "method": "Quenched from the melt with the learned potential PET-MAD, and partly relaxed in r²SCAN with the channel's inner planes held. The barriers use this stack's line-up, HSE06 edges for the channel, and dielectric-dependent PBE0 edges for the vibrating glass. The channel is two mirrored halves, whose backs are capped with hydrogen and face each other across a gap.", "check_against_measurements": {"summary": "Barriers for holes were compared with 18 photoemission values from three groups, mostly of simple oxides on GaN. A change of insulator within one group's values was 0.63 eV off, against 1.03 eV for predicting no change, but among the metal oxides alone it was hardly better than predicting no change. Barriers for electrons failed the same check (1.6 eV off, no better than no change), and oxynitrides, the interface's own dipole and the other properties are unchecked.", "properties": {"barrier for holes": {"bar": "missed, with an error in a change of 0.63 eV, where 0.5 was allowed and predicting no change gives 1.03", "least_change_taken_as_resolved": "0.65 eV"}}, "failed": {"barrier for electrons": "an error in a change of 1.63 eV, against a bar of 0.50 and 1.60 for predicting no change"}}, "known_limit": "Against 12 measured cases on GaN and SiC, ten of this method's conduction edges were within about 0.8 eV, as often high as low. MgO's was about 3 eV too low, and that of an oxide of Al and Ti 1.5 eV too high. So a change in the barrier for electrons between insulators was no better than predicting none.", "caveats": ["By our own rule, a cell is partly crystallised if its cations' strongest Bragg peak is over half a perfect crystal's. Glassy ones have 0.15 to 0.4 of it, and some lie between.", "The hybrid's gaps of these glasses can miss those of real films by about 2 eV either way. Silica's is 9.9 eV against a measured 8.9 (Afanas'ev and Stesmans, 2000), and MgO's barriers on GaN are 2.3 eV for holes and 0.1 for electrons, against a measured 1.2 and 2.8 (Supardan and colleagues, 2019)."], "quench_ps": 13.8, "partly_crystallised": false, "strongest_bragg_peak_of_the_cations": 0.183, "barriers_ev": {"electrons": 1.332, "holes": -1.524}, "r2scan_gap_at_one_k_point_ev": 0.075, "largest_force_left_ev_angstrom": 0.19, "structure_from_learned_potential": {"lattice_angstrom": [[9.567, 5.524, 0.0], [-9.567, 5.524, 0.0], [0.0, 0.0, 53.069]], "sites_fractional": [["Ga", 0.9977, 0.5016, 0.5338], ["Ga", 0.1617, 0.8372, 0.527], ["Ga", 0.001, 0.0033, 0.5271], ["Ga", 0.1676, 0.3347, 0.5284], ["Ga", 0.3278, 0.668, 0.5279], ["Ga", 0.3336, 0.1674, 0.5299], ["Ga", 0.4984, 0.5035, 0.5302], ["Ga", 0.6662, 0.8336, 0.5204], ["Ga", 0.4983, 0.0052, 0.5323], ["Ga", 0.6654, 0.3381, 0.5211], ["Ga", 0.8295, 0.6717, 0.5312], ["Ga", 0.8373, 0.1701, 0.528], ["N", 0.1606, 0.668, 0.5167], ["N", 0.3342, 0.0019, 0.5174], ["N", 0.1684, 0.1684, 0.5163], ["N", 0.3321, 0.5026, 0.5169], ["N", 0.4997, 0.8388, 0.5174], ["N", 0.4968, 0.3352, 0.516], ["N", 0.6637, 0.6653, 0.5157], ["N", 0.8336, 0.0022, 0.5155], ["N", 0.6672, 0.1689, 0.5174], ["N", 0.8341, 0.5061, 0.5178], ["N", 0.9941, 0.8342, 0.5161], ["N", 0.0019, 0.3391, 0.5173], ["Ga", 0.1648, 0.666, 0.4801], ["Ga", 0.3337, 0.0006, 0.4802], ["Ga", 0.1676, 0.1674, 0.4796], ["Ga", 0.3332, 0.5001, 0.48], ["Ga", 0.4972, 0.8339, 0.4792], ["Ga", 0.4971, 0.3332, 0.4789], ["Ga", 0.6665, 0.6636, 0.4789], ["Ga", 0.8357, 0.0021, 0.4783], ["Ga", 0.6664, 0.1647, 0.4793], ["Ga", 0.8371, 0.5035, 0.4798], ["Ga", 0.999, 0.833, 0.4795], ["Ga", 0.0014, 0.3359, 0.4803], ["N", 0.0, 0.5, 0.4677], ["N", 0.1667, 0.8333, 0.4677], ["N", 0.0, 0.0, 0.4677], ["N", 0.1667, 0.3333, 0.4677], ["N", 0.3333, 0.6667, 0.4677], ["N", 0.3333, 0.1667, 0.4677], ["N", 0.5, 0.5, 0.4677], ["N", 0.6667, 0.8333, 0.4677], ["N", 0.5, 0.0, 0.4677], ["N", 0.6667, 0.3333, 0.4677], ["N", 0.8333, 0.6667, 0.4677], ["N", 0.8333, 0.1667, 0.4677], ["Ga", 0.0, 0.5, 0.4308], ["Ga", 0.1667, 0.8333, 0.4308], ["Ga", 0.0, 0.0, 0.4308], ["Ga", 0.1667, 0.3333, 0.4308], ["Ga", 0.3333, 0.6667, 0.4308], ["Ga", 0.3333, 0.1667, 0.4308], ["Ga", 0.5, 0.5, 0.4308], ["Ga", 0.6667, 0.8333, 0.4308], ["Ga", 0.5, 0.0, 0.4308], ["Ga", 0.6667, 0.3333, 0.4308], ["Ga", 0.8333, 0.6667, 0.4308], ["Ga", 0.8333, 0.1667, 0.4308], ["N", 0.1667, 0.6667, 0.4188], ["N", 0.3333, 1.0, 0.4188], ["N", 0.1667, 0.1667, 0.4188], ["N", 0.3333, 0.5, 0.4188], ["N", 0.5, 0.8333, 0.4188], ["N", 0.5, 0.3333, 0.4188], ["N", 0.6667, 0.6667, 0.4188], ["N", 0.8333, 1.0, 0.4188], ["N", 0.6667, 0.1667, 0.4188], ["N", 0.8333, 0.5, 0.4188], ["N", 0.0, 0.8333, 0.4188], ["N", 1.0, 0.3333, 0.4188], ["Ga", 0.1667, 0.6667, 0.3819], ["Ga", 0.3333, 1.0, 0.3819], ["Ga", 0.1667, 0.1667, 0.3819], ["Ga", 0.3333, 0.5, 0.3819], ["Ga", 0.5, 0.8333, 0.3819], ["Ga", 0.5, 0.3333, 0.3819], ["Ga", 0.6667, 0.6667, 0.3819], ["Ga", 0.8333, 1.0, 0.3819], ["Ga", 0.6667, 0.1667, 0.3819], ["Ga", 0.8333, 0.5, 0.3819], ["Ga", 0.0, 0.8333, 0.3819], ["Ga", 1.0, 0.3333, 0.3819], ["N", 0.0, 0.5, 0.3698], ["N", 0.1667, 0.8333, 0.3698], ["N", 0.0, 0.0, 0.3698], ["N", 0.1667, 0.3333, 0.3698], ["N", 0.3333, 0.6667, 0.3698], ["N", 0.3333, 0.1667, 0.3698], ["N", 0.5, 0.5, 0.3698], ["N", 0.6667, 0.8333, 0.3698], ["N", 0.5, 0.0, 0.3698], ["N", 0.6667, 0.3333, 0.3698], ["N", 0.8333, 0.6667, 0.3698], ["N", 0.8333, 0.1667, 0.3698], ["Ga", 0.0, 0.5, 0.3329], ["Ga", 0.1667, 0.8333, 0.3329], ["Ga", 0.0, 0.0, 0.3329], ["Ga", 0.1667, 0.3333, 0.3329], ["Ga", 0.3333, 0.6667, 0.3329], ["Ga", 0.3333, 0.1667, 0.3329], ["Ga", 0.5, 0.5, 0.3329], ["Ga", 0.6667, 0.8333, 0.3329], ["Ga", 0.5, 0.0, 0.3329], ["Ga", 0.6667, 0.3333, 0.3329], ["Ga", 0.8333, 0.6667, 0.3329], ["Ga", 0.8333, 0.1667, 0.3329], ["N", 0.1667, 0.6667, 0.3209], ["N", 0.3333, 1.0, 0.3209], ["N", 0.1667, 0.1667, 0.3209], ["N", 0.3333, 0.5, 0.3209], ["N", 0.5, 0.8333, 0.3209], ["N", 0.5, 0.3333, 0.3209], ["N", 0.6667, 0.6667, 0.3209], ["N", 0.8333, 1.0, 0.3209], ["N", 0.6667, 0.1667, 0.3209], ["N", 0.8333, 0.5, 0.3209], ["N", 0.0, 0.8333, 0.3209], ["N", 1.0, 0.3333, 0.3209], ["H", 0.3333, 1.0, 0.3017], ["H", 0.1667, 0.1667, 0.3017], ["H", 0.3333, 0.5, 0.3017], ["H", 0.5, 0.8333, 0.3017], ["H", 0.6667, 0.6667, 0.3017], ["H", 0.6667, 0.1667, 0.3017], ["H", 0.8333, 0.5, 0.3017], ["H", 0.0, 0.8333, 0.3017], ["H", 1.0, 0.3333, 0.3017], ["Ga", 0.0049, 0.5051, 0.9995], ["Ga", 0.1688, 0.8383, 0.0012], ["Ga", 0.9987, 0.002, 0.0008], ["Ga", 0.1672, 0.3344, 0.0103], ["Ga", 0.3353, 0.6738, 0.9985], ["Ga", 0.3331, 0.169, 0.9979], ["Ga", 0.4998, 0.4993, 0.0049], ["Ga", 0.662, 0.829, 0.9974], ["Ga", 0.5012, 0.9998, 0.9981], ["Ga", 0.6619, 0.3273, 0.9997], ["Ga", 0.8323, 0.673, 0.0015], ["Ga", 0.8334, 0.1655, 0.996], ["N", 0.1694, 0.6693, 0.0122], ["N", 0.336, 0.0059, 0.012], ["N", 0.1682, 0.1672, 0.0125], ["N", 0.3322, 0.506, 0.0126], ["N", 0.5, 0.8333, 0.0117], ["N", 0.4968, 0.3287, 0.0131], ["N", 0.6665, 0.6692, 0.0134], ["N", 0.8293, 0.999, 0.0107], ["N", 0.67, 0.1654, 0.011], ["N", 0.8335, 0.5012, 0.0113], ["N", 0.0002, 0.8361, 0.013], ["N", 0.9982, 0.3341, 0.0116], ["Ga", 0.1675, 0.6672, 0.0489], ["Ga", 0.3349, 0.0011, 0.0485], ["Ga", 0.1675, 0.163, 0.0501], ["Ga", 0.3357, 0.5044, 0.0505], ["Ga", 0.5006, 0.834, 0.0483], ["Ga", 0.4996, 0.3308, 0.0494], ["Ga", 0.6683, 0.6692, 0.0497], ["Ga", 0.8316, 0.9997, 0.0479], ["Ga", 0.6668, 0.1657, 0.0481], ["Ga", 0.8328, 0.5, 0.0486], ["Ga", 0.0003, 0.8332, 0.0495], ["Ga", 0.9951, 0.3328, 0.0496], ["N", 0.0, 0.5, 0.061], ["N", 0.1667, 0.8333, 0.061], ["N", 0.0, 0.0, 0.061], ["N", 0.1667, 0.3333, 0.061], ["N", 0.3333, 0.6667, 0.061], ["N", 0.3333, 0.1667, 0.061], ["N", 0.5, 0.5, 0.061], ["N", 0.6667, 0.8333, 0.061], ["N", 0.5, 0.0, 0.061], ["N", 0.6667, 0.3333, 0.061], ["N", 0.8333, 0.6667, 0.061], ["N", 0.8333, 0.1667, 0.061], ["Ga", 0.0, 0.5, 0.0979], ["Ga", 0.1667, 0.8333, 0.0979], ["Ga", 0.0, 0.0, 0.0979], ["Ga", 0.1667, 0.3333, 0.0979], ["Ga", 0.3333, 0.6667, 0.0979], ["Ga", 0.3333, 0.1667, 0.0979], ["Ga", 0.5, 0.5, 0.0979], ["Ga", 0.6667, 0.8333, 0.0979], ["Ga", 0.5, 0.0, 0.0979], ["Ga", 0.6667, 0.3333, 0.0979], ["Ga", 0.8333, 0.6667, 0.0979], ["Ga", 0.8333, 0.1667, 0.0979], ["N", 0.1667, 0.6667, 0.1099], ["N", 0.3333, 1.0, 0.1099], ["N", 0.1667, 0.1667, 0.1099], ["N", 0.3333, 0.5, 0.1099], ["N", 0.5, 0.8333, 0.1099], ["N", 0.5, 0.3333, 0.1099], ["N", 0.6667, 0.6667, 0.1099], ["N", 0.8333, 1.0, 0.1099], ["N", 0.6667, 0.1667, 0.1099], ["N", 0.8333, 0.5, 0.1099], ["N", 0.0, 0.8333, 0.1099], ["N", 1.0, 0.3333, 0.1099], ["Ga", 0.1667, 0.6667, 0.1468], ["Ga", 0.3333, 1.0, 0.1468], ["Ga", 0.1667, 0.1667, 0.1468], ["Ga", 0.3333, 0.5, 0.1468], ["Ga", 0.5, 0.8333, 0.1468], ["Ga", 0.5, 0.3333, 0.1468], ["Ga", 0.6667, 0.6667, 0.1468], ["Ga", 0.8333, 1.0, 0.1468], ["Ga", 0.6667, 0.1667, 0.1468], ["Ga", 0.8333, 0.5, 0.1468], ["Ga", 0.0, 0.8333, 0.1468], ["Ga", 1.0, 0.3333, 0.1468], ["N", 0.0, 0.5, 0.1589], ["N", 0.1667, 0.8333, 0.1589], ["N", 0.0, 0.0, 0.1589], ["N", 0.1667, 0.3333, 0.1589], ["N", 0.3333, 0.6667, 0.1589], ["N", 0.3333, 0.1667, 0.1589], ["N", 0.5, 0.5, 0.1589], ["N", 0.6667, 0.8333, 0.1589], ["N", 0.5, 0.0, 0.1589], ["N", 0.6667, 0.3333, 0.1589], ["N", 0.8333, 0.6667, 0.1589], ["N", 0.8333, 0.1667, 0.1589], ["Ga", 0.0, 0.5, 0.1958], ["Ga", 0.1667, 0.8333, 0.1958], ["Ga", 0.0, 0.0, 0.1958], ["Ga", 0.1667, 0.3333, 0.1958], ["Ga", 0.3333, 0.6667, 0.1958], ["Ga", 0.3333, 0.1667, 0.1958], ["Ga", 0.5, 0.5, 0.1958], ["Ga", 0.6667, 0.8333, 0.1958], ["Ga", 0.5, 0.0, 0.1958], ["Ga", 0.6667, 0.3333, 0.1958], ["Ga", 0.8333, 0.6667, 0.1958], ["Ga", 0.8333, 0.1667, 0.1958], ["N", 0.1667, 0.6667, 0.2078], ["N", 0.3333, 1.0, 0.2078], ["N", 0.1667, 0.1667, 0.2078], ["N", 0.3333, 0.5, 0.2078], ["N", 0.5, 0.8333, 0.2078], ["N", 0.5, 0.3333, 0.2078], ["N", 0.6667, 0.6667, 0.2078], ["N", 0.8333, 1.0, 0.2078], ["N", 0.6667, 0.1667, 0.2078], ["N", 0.8333, 0.5, 0.2078], ["N", 0.0, 0.8333, 0.2078], ["N", 1.0, 0.3333, 0.2078], ["H", 0.3333, 1.0, 0.227], ["H", 0.1667, 0.1667, 0.227], ["H", 0.3333, 0.5, 0.227], ["H", 0.5, 0.8333, 0.227], ["H", 0.6667, 0.6667, 0.227], ["H", 0.6667, 0.1667, 0.227], ["H", 0.8333, 0.5, 0.227], ["H", 0.0, 0.8333, 0.227], ["H", 1.0, 0.3333, 0.227], ["Al", 0.2697, 0.4413, 0.7163], ["Ba", 0.7817, 0.8908, 0.7638], ["O", 0.5112, 0.7756, 0.7639], ["N", 0.673, 0.5212, 0.614], ["O", 0.9923, 0.1905, 0.6074], ["N", 0.6302, 0.79, 0.9622], ["Ba", 0.6554, 0.1707, 0.9281], ["N", 0.3334, 0.3391, 0.6117], ["O", 0.2665, 0.9022, 0.8087], ["O", 0.3725, 0.534, 0.8704], ["N", 0.3429, 0.176, 0.9603], ["Al", 0.1602, 0.6856, 0.9526], ["O", 0.8396, 0.2762, 0.7499], ["Ba", 0.4848, 0.8886, 0.8039], ["N", 0.0073, 0.5215, 0.569], ["O", 0.4902, 0.4891, 0.9706], ["Ba", 0.7116, 0.9872, 0.868], ["O", 0.1722, 0.3017, 0.5639], ["O", 0.0139, 0.8763, 0.6087], ["O", 0.8186, 0.486, 0.8461], ["O", 0.3424, 0.6223, 0.7038], ["N", 0.8284, 0.675, 0.9635], ["Al", 0.4964, 0.4839, 0.6269], ["O", 0.2124, 0.7316, 0.6049], ["O", 0.5849, 0.4974, 0.9295], ["Ba", 0.1543, 0.3543, 0.8293], ["O", 0.45, 0.5012, 0.8216], ["Al", 0.6377, 0.6315, 0.954], ["Ba", 0.3662, 0.5134, 0.7731], ["O", 0.3065, 0.0189, 0.9204], ["Ba", 0.2977, 0.5373, 0.6603], ["Ba", 0.2083, 0.4845, 0.5988], ["Ba", 0.975, 0.9037, 0.7036], ["O", 0.3017, 0.6454, 0.8297], ["O", 0.8331, 0.7253, 0.6729], ["Ba", 0.8828, 0.5848, 0.8907], ["O", 0.862, 0.327, 0.6346], ["O", 0.287, 0.2132, 0.8144], ["Al", 0.5085, 0.357, 0.9544], ["Ba", 0.0754, 0.6451, 0.8118], ["N", 0.4963, 0.472, 0.6628], ["N", 0.4856, 0.9813, 0.9629], ["O", 0.1518, 0.4491, 0.74], ["O", 0.9211, 0.7786, 0.7874], ["O", 0.0173, 0.999, 0.9664], ["O", 0.8886, 0.0839, 0.656], ["Al", 0.156, 0.8609, 0.9073], ["O", 0.6855, 0.3352, 0.89], ["O", 0.8001, 0.9727, 0.7201], ["O", 0.619, 0.2348, 0.6971], ["O", 0.8689, 0.1808, 0.9618], ["Ba", 0.3818, 0.251, 0.6913], ["N", 0.9949, 0.5819, 0.7611], ["Al", 0.0009, 0.8387, 0.9545], ["Ba", 0.555, 0.8319, 0.586], ["Ba", 0.6656, 0.4264, 0.7454], ["Ba", 0.7435, 0.2798, 0.7978], ["O", 0.3489, 0.1824, 0.5643], ["N", 0.0407, 0.3899, 0.7937], ["Ba", 0.1559, 0.1479, 0.6407], ["Ba", 0.9265, 0.2265, 0.6976], ["Ba", 0.7256, 0.466, 0.6642], ["O", 0.1489, 0.703, 0.9197], ["O", 0.6868, 0.0489, 0.618], ["Al", 0.5031, 0.8371, 0.9475], ["Ba", 0.3115, 0.0043, 0.6014], ["Ba", 0.7764, 0.8165, 0.6357], ["N", 0.5611, 0.8919, 0.9147], ["O", 0.5258, 0.096, 0.7726], ["N", 0.4965, 0.496, 0.5652], ["N", 0.4256, 0.4359, 0.7309], ["N", 0.6109, 0.7915, 0.8411], ["O", 0.8568, 0.1575, 0.5619], ["O", 0.3164, 0.6905, 0.5619], ["O", 0.0018, 0.0086, 0.563], ["O", 0.5154, 0.0225, 0.5664], ["Al", 0.0029, 0.1603, 0.5755], ["O", 0.3548, 0.0738, 0.6498], ["Al", 0.3392, 0.0017, 0.954], ["Ba", 0.6254, 0.0724, 0.7331], ["O", 0.6698, 0.1653, 0.8443], ["Al", 0.4607, 0.3483, 0.818], ["Al", 0.6772, 0.3181, 0.8567], ["O", 0.5174, 0.3106, 0.847], ["Al", 0.1857, 0.0873, 0.9321], ["N", 0.819, 0.7011, 0.5662], ["Al", 0.4435, 0.6275, 0.8413], ["Al", 0.005, 0.4178, 0.7603], ["Ba", 0.4314, 0.374, 0.8905], ["Al", 0.3515, 0.3286, 0.5779], ["Ba", 0.5986, 0.6733, 0.7062], ["N", 0.6661, 0.353, 0.9642], ["N", 0.1672, 0.8456, 0.9653], ["Ba", 0.1261, 0.3615, 0.9492], ["Ba", 0.5517, 0.0578, 0.6604], ["Ba", 0.2804, 0.0658, 0.7746], ["N", 0.0303, 0.9024, 0.9219], ["Ba", 0.7232, 0.2516, 0.5864], ["Ba", 0.8328, 0.9786, 0.9323], ["Ba", 0.2407, 0.7229, 0.736], ["Al", 0.8589, 0.1654, 0.6301], ["Al", 0.9847, 0.8516, 0.5763], ["O", 0.186, 0.2289, 0.9183], ["Ba", 0.9457, 0.5974, 0.6145], ["Al", 0.1658, 0.695, 0.5727], ["O", 0.5868, 0.4014, 0.7939], ["N", 0.1795, 0.3158, 0.6902], ["Ba", 0.7375, 0.6471, 0.82], ["N", 0.0041, 0.5227, 0.9632], ["O", 0.4861, 0.6456, 0.6215], ["O", 0.1337, 0.8346, 0.5627], ["O", 0.109, 0.8699, 0.7418], ["Ba", 0.3411, 0.7286, 0.8864], ["Al", 0.6618, 0.5686, 0.5819], ["Ba", 0.2968, 0.0323, 0.8456], ["Al", 0.834, 0.5098, 0.9624], ["O", 0.1488, 0.825, 0.8754], ["O", 0.3169, 0.6771, 0.9613], ["O", 0.8092, 0.6974, 0.7389], ["Al", 0.9609, 0.7283, 0.7576]]}, "structure_after_r2scan": {"lattice_angstrom": [[9.567, 5.524, 0.0], [-9.567, 5.524, 0.0], [0.0, 0.0, 53.069]], "sites_fractional": [["Ga", 0.9998, 0.5009, 0.5338], ["Ga", 0.1628, 0.8345, 0.5277], ["Ga", 0.0018, 0.0008, 0.527], ["Ga", 0.1664, 0.3336, 0.5295], ["Ga", 0.3284, 0.667, 0.5281], ["Ga", 0.3329, 0.1674, 0.5303], ["Ga", 0.4994, 0.5025, 0.5308], ["Ga", 0.6674, 0.8327, 0.522], ["Ga", 0.4994, 0.004, 0.5326], ["Ga", 0.6647, 0.3361, 0.5217], ["Ga", 0.8296, 0.6705, 0.5313], ["Ga", 0.8374, 0.1691, 0.5283], ["N", 0.1619, 0.6675, 0.5163], ["N", 0.3338, 0.0014, 0.5176], ["N", 0.1678, 0.1681, 0.5163], ["N", 0.332, 0.5007, 0.5172], ["N", 0.5009, 0.8377, 0.5173], ["N", 0.4966, 0.3338, 0.516], ["N", 0.6637, 0.6644, 0.5157], ["N", 0.8343, 0.0008, 0.5156], ["N", 0.668, 0.1679, 0.5171], ["N", 0.8338, 0.5044, 0.5178], ["N", 0.9961, 0.8328, 0.5161], ["N", 0.0022, 0.3376, 0.5171], ["Ga", 0.165, 0.6661, 0.4802], ["Ga", 0.3335, 0.0005, 0.4807], ["Ga", 0.1676, 0.1677, 0.48], ["Ga", 0.3328, 0.4997, 0.4805], ["Ga", 0.4979, 0.834, 0.4798], ["Ga", 0.4972, 0.3332, 0.4794], ["Ga", 0.6664, 0.664, 0.4793], ["Ga", 0.8352, 0.0016, 0.4788], ["Ga", 0.6665, 0.1647, 0.4797], ["Ga", 0.837, 0.5033, 0.4803], ["Ga", 0.9994, 0.8328, 0.4798], ["Ga", 0.0017, 0.3358, 0.4806], ["N", 0.0, 0.5, 0.4677], ["N", 0.1667, 0.8333, 0.4677], ["N", 0.0, 0.0, 0.4677], ["N", 0.1667, 0.3333, 0.4677], ["N", 0.3333, 0.6667, 0.4677], ["N", 0.3333, 0.1667, 0.4677], ["N", 0.5, 0.5, 0.4677], ["N", 0.6667, 0.8333, 0.4677], ["N", 0.5, 0.0, 0.4677], ["N", 0.6667, 0.3333, 0.4677], ["N", 0.8333, 0.6667, 0.4677], ["N", 0.8333, 0.1667, 0.4677], ["Ga", 0.0, 0.5, 0.4308], ["Ga", 0.1667, 0.8333, 0.4308], ["Ga", 0.0, 0.0, 0.4308], ["Ga", 0.1667, 0.3333, 0.4308], ["Ga", 0.3333, 0.6667, 0.4308], ["Ga", 0.3333, 0.1667, 0.4308], ["Ga", 0.5, 0.5, 0.4308], ["Ga", 0.6667, 0.8333, 0.4308], ["Ga", 0.5, 0.0, 0.4308], ["Ga", 0.6667, 0.3333, 0.4308], ["Ga", 0.8333, 0.6667, 0.4308], ["Ga", 0.8333, 0.1667, 0.4308], ["N", 0.1667, 0.6667, 0.4188], ["N", 0.3333, 1.0, 0.4188], ["N", 0.1667, 0.1667, 0.4188], ["N", 0.3333, 0.5, 0.4188], ["N", 0.5, 0.8333, 0.4188], ["N", 0.5, 0.3333, 0.4188], ["N", 0.6667, 0.6667, 0.4188], ["N", 0.8333, 1.0, 0.4188], ["N", 0.6667, 0.1667, 0.4188], ["N", 0.8333, 0.5, 0.4188], ["N", 0.0, 0.8333, 0.4188], ["N", 1.0, 0.3333, 0.4188], ["Ga", 0.1667, 0.6667, 0.3819], ["Ga", 0.3333, 1.0, 0.3819], ["Ga", 0.1667, 0.1667, 0.3819], ["Ga", 0.3333, 0.5, 0.3819], ["Ga", 0.5, 0.8333, 0.3819], ["Ga", 0.5, 0.3333, 0.3819], ["Ga", 0.6667, 0.6667, 0.3819], ["Ga", 0.8333, 1.0, 0.3819], ["Ga", 0.6667, 0.1667, 0.3819], ["Ga", 0.8333, 0.5, 0.3819], ["Ga", 0.0, 0.8333, 0.3819], ["Ga", 1.0, 0.3333, 0.3819], ["N", 0.0, 0.5, 0.3698], ["N", 0.1667, 0.8333, 0.3698], ["N", 0.0, 0.0, 0.3698], ["N", 0.1667, 0.3333, 0.3698], ["N", 0.3333, 0.6667, 0.3698], ["N", 0.3333, 0.1667, 0.3698], ["N", 0.5, 0.5, 0.3698], ["N", 0.6667, 0.8333, 0.3698], ["N", 0.5, 0.0, 0.3698], ["N", 0.6667, 0.3333, 0.3698], ["N", 0.8333, 0.6667, 0.3698], ["N", 0.8333, 0.1667, 0.3698], ["Ga", 0.0, 0.5, 0.3329], ["Ga", 0.1667, 0.8333, 0.3329], ["Ga", 0.0, 0.0, 0.3329], ["Ga", 0.1667, 0.3333, 0.3329], ["Ga", 0.3333, 0.6667, 0.3329], ["Ga", 0.3333, 0.1667, 0.3329], ["Ga", 0.5, 0.5, 0.3329], ["Ga", 0.6667, 0.8333, 0.3329], ["Ga", 0.5, 0.0, 0.3329], ["Ga", 0.6667, 0.3333, 0.3329], ["Ga", 0.8333, 0.6667, 0.3329], ["Ga", 0.8333, 0.1667, 0.3329], ["N", 0.1667, 0.6667, 0.3209], ["N", 0.3333, 1.0, 0.3209], ["N", 0.1667, 0.1667, 0.3209], ["N", 0.3333, 0.5, 0.3209], ["N", 0.5, 0.8333, 0.3209], ["N", 0.5, 0.3333, 0.3209], ["N", 0.6667, 0.6667, 0.3209], ["N", 0.8333, 1.0, 0.3209], ["N", 0.6667, 0.1667, 0.3209], ["N", 0.8333, 0.5, 0.3209], ["N", 0.0, 0.8333, 0.3209], ["N", 1.0, 0.3333, 0.3209], ["H", 0.3333, 1.0, 0.3017], ["H", 0.1667, 0.1667, 0.3017], ["H", 0.3333, 0.5, 0.3017], ["H", 0.5, 0.8333, 0.3017], ["H", 0.6667, 0.6667, 0.3017], ["H", 0.6667, 0.1667, 0.3017], ["H", 0.8333, 0.5, 0.3017], ["H", 0.0, 0.8333, 0.3017], ["H", 1.0, 0.3333, 0.3017], ["Ga", 0.0037, 0.5027, 0.9994], ["Ga", 0.1689, 0.8357, 0.0009], ["Ga", 0.0006, 0.0002, 0.9999], ["Ga", 0.1673, 0.3329, 0.0083], ["Ga", 0.3354, 0.6711, 0.9985], ["Ga", 0.3342, 0.1667, 0.9978], ["Ga", 0.4995, 0.4968, 0.0047], ["Ga", 0.6617, 0.8253, 0.9971], ["Ga", 0.5019, 0.9967, 0.9978], ["Ga", 0.6628, 0.3252, 0.9997], ["Ga", 0.8315, 0.669, 0.0011], ["Ga", 0.8342, 0.1635, 0.9959], ["N", 0.1696, 0.6672, 0.0122], ["N", 0.3364, 0.0031, 0.0119], ["N", 0.1684, 0.1653, 0.0123], ["N", 0.3328, 0.5043, 0.0128], ["N", 0.5005, 0.8308, 0.0117], ["N", 0.4975, 0.327, 0.0132], ["N", 0.6667, 0.6664, 0.0133], ["N", 0.8311, 0.9965, 0.0103], ["N", 0.6702, 0.1627, 0.011], ["N", 0.8333, 0.499, 0.0117], ["N", 1.0, 0.8338, 0.0127], ["N", 0.9979, 0.3321, 0.0117], ["Ga", 0.1674, 0.667, 0.0488], ["Ga", 0.3349, 0.0009, 0.0484], ["Ga", 0.1674, 0.1635, 0.0497], ["Ga", 0.335, 0.5036, 0.0502], ["Ga", 0.5006, 0.8336, 0.0482], ["Ga", 0.4997, 0.3307, 0.0494], ["Ga", 0.6682, 0.6689, 0.0495], ["Ga", 0.8319, 0.9993, 0.0476], ["Ga", 0.6669, 0.1652, 0.0479], ["Ga", 0.8328, 0.4998, 0.0486], ["Ga", 0.0001, 0.8331, 0.0491], ["Ga", 0.9958, 0.3327, 0.0492], ["N", 0.0, 0.5, 0.061], ["N", 0.1667, 0.8333, 0.061], ["N", 0.0, 0.0, 0.061], ["N", 0.1667, 0.3333, 0.061], ["N", 0.3333, 0.6667, 0.061], ["N", 0.3333, 0.1667, 0.061], ["N", 0.5, 0.5, 0.061], ["N", 0.6667, 0.8333, 0.061], ["N", 0.5, 0.0, 0.061], ["N", 0.6667, 0.3333, 0.061], ["N", 0.8333, 0.6667, 0.061], ["N", 0.8333, 0.1667, 0.061], ["Ga", 0.0, 0.5, 0.0979], ["Ga", 0.1667, 0.8333, 0.0979], ["Ga", 0.0, 0.0, 0.0979], ["Ga", 0.1667, 0.3333, 0.0979], ["Ga", 0.3333, 0.6667, 0.0979], ["Ga", 0.3333, 0.1667, 0.0979], ["Ga", 0.5, 0.5, 0.0979], ["Ga", 0.6667, 0.8333, 0.0979], ["Ga", 0.5, 0.0, 0.0979], ["Ga", 0.6667, 0.3333, 0.0979], ["Ga", 0.8333, 0.6667, 0.0979], ["Ga", 0.8333, 0.1667, 0.0979], ["N", 0.1667, 0.6667, 0.1099], ["N", 0.3333, 1.0, 0.1099], ["N", 0.1667, 0.1667, 0.1099], ["N", 0.3333, 0.5, 0.1099], ["N", 0.5, 0.8333, 0.1099], ["N", 0.5, 0.3333, 0.1099], ["N", 0.6667, 0.6667, 0.1099], ["N", 0.8333, 1.0, 0.1099], ["N", 0.6667, 0.1667, 0.1099], ["N", 0.8333, 0.5, 0.1099], ["N", 0.0, 0.8333, 0.1099], ["N", 1.0, 0.3333, 0.1099], ["Ga", 0.1667, 0.6667, 0.1468], ["Ga", 0.3333, 1.0, 0.1468], ["Ga", 0.1667, 0.1667, 0.1468], ["Ga", 0.3333, 0.5, 0.1468], ["Ga", 0.5, 0.8333, 0.1468], ["Ga", 0.5, 0.3333, 0.1468], ["Ga", 0.6667, 0.6667, 0.1468], ["Ga", 0.8333, 1.0, 0.1468], ["Ga", 0.6667, 0.1667, 0.1468], ["Ga", 0.8333, 0.5, 0.1468], ["Ga", 0.0, 0.8333, 0.1468], ["Ga", 1.0, 0.3333, 0.1468], ["N", 0.0, 0.5, 0.1589], ["N", 0.1667, 0.8333, 0.1589], ["N", 0.0, 0.0, 0.1589], ["N", 0.1667, 0.3333, 0.1589], ["N", 0.3333, 0.6667, 0.1589], ["N", 0.3333, 0.1667, 0.1589], ["N", 0.5, 0.5, 0.1589], ["N", 0.6667, 0.8333, 0.1589], ["N", 0.5, 0.0, 0.1589], ["N", 0.6667, 0.3333, 0.1589], ["N", 0.8333, 0.6667, 0.1589], ["N", 0.8333, 0.1667, 0.1589], ["Ga", 0.0, 0.5, 0.1958], ["Ga", 0.1667, 0.8333, 0.1958], ["Ga", 0.0, 0.0, 0.1958], ["Ga", 0.1667, 0.3333, 0.1958], ["Ga", 0.3333, 0.6667, 0.1958], ["Ga", 0.3333, 0.1667, 0.1958], ["Ga", 0.5, 0.5, 0.1958], ["Ga", 0.6667, 0.8333, 0.1958], ["Ga", 0.5, 0.0, 0.1958], ["Ga", 0.6667, 0.3333, 0.1958], ["Ga", 0.8333, 0.6667, 0.1958], ["Ga", 0.8333, 0.1667, 0.1958], ["N", 0.1667, 0.6667, 0.2078], ["N", 0.3333, 1.0, 0.2078], ["N", 0.1667, 0.1667, 0.2078], ["N", 0.3333, 0.5, 0.2078], ["N", 0.5, 0.8333, 0.2078], ["N", 0.5, 0.3333, 0.2078], ["N", 0.6667, 0.6667, 0.2078], ["N", 0.8333, 1.0, 0.2078], ["N", 0.6667, 0.1667, 0.2078], ["N", 0.8333, 0.5, 0.2078], ["N", 0.0, 0.8333, 0.2078], ["N", 1.0, 0.3333, 0.2078], ["H", 0.3333, 1.0, 0.227], ["H", 0.1667, 0.1667, 0.227], ["H", 0.3333, 0.5, 0.227], ["H", 0.5, 0.8333, 0.227], ["H", 0.6667, 0.6667, 0.227], ["H", 0.6667, 0.1667, 0.227], ["H", 0.8333, 0.5, 0.227], ["H", 0.0, 0.8333, 0.227], ["H", 1.0, 0.3333, 0.227], ["Al", 0.2601, 0.3865, 0.7169], ["Ba", 0.7858, 0.8458, 0.7632], ["O", 0.5099, 0.7178, 0.762], ["N", 0.6776, 0.5036, 0.6133], ["O", 0.9782, 0.1582, 0.6074], ["N", 0.6297, 0.784, 0.9621], ["Ba", 0.6582, 0.1623, 0.9272], ["N", 0.3299, 0.3388, 0.6129], ["O", 0.2642, 0.8512, 0.8077], ["O", 0.384, 0.5114, 0.8731], ["N", 0.3435, 0.1704, 0.9608], ["Al", 0.1613, 0.68, 0.9526], ["O", 0.831, 0.2237, 0.7503], ["Ba", 0.4775, 0.828, 0.8021], ["N", 0.0103, 0.5143, 0.5687], ["O", 0.4899, 0.4833, 0.9706], ["Ba", 0.7149, 0.9539, 0.8679], ["O", 0.167, 0.2996, 0.5647], ["O", 0.019, 0.8746, 0.6087], ["O", 0.8242, 0.4614, 0.8459], ["O", 0.3331, 0.5709, 0.7057], ["N", 0.8256, 0.668, 0.9635], ["Al", 0.5037, 0.4717, 0.6277], ["O", 0.2225, 0.7285, 0.6055], ["O", 0.5826, 0.4873, 0.9295], ["Ba", 0.1532, 0.3094, 0.8305], ["O", 0.4479, 0.461, 0.8232], ["Al", 0.6346, 0.6242, 0.9535], ["Ba", 0.3582, 0.4457, 0.7736], ["O", 0.3026, 0.0138, 0.921], ["Ba", 0.3019, 0.5026, 0.6616], ["Ba", 0.1512, 0.4461, 0.6035], ["Ba", 0.9775, 0.8434, 0.7044], ["O", 0.2975, 0.6007, 0.8318], ["O", 0.8771, 0.6884, 0.6667], ["Ba", 0.885, 0.5853, 0.8879], ["O", 0.9033, 0.3377, 0.6305], ["O", 0.2923, 0.1725, 0.8145], ["Al", 0.5079, 0.3502, 0.9546], ["Ba", 0.0703, 0.593, 0.812], ["N", 0.5062, 0.4488, 0.6634], ["N", 0.4859, 0.9747, 0.9627], ["O", 0.1389, 0.3863, 0.7403], ["O", 0.9228, 0.7387, 0.7859], ["O", 0.0251, 0.9946, 0.9654], ["O", 0.8658, 0.0637, 0.6556], ["Al", 0.159, 0.8539, 0.9075], ["O", 0.6956, 0.3297, 0.891], ["O", 0.7995, 0.9187, 0.719], ["O", 0.6151, 0.1779, 0.6958], ["O", 0.8703, 0.1752, 0.9619], ["Ba", 0.3831, 0.2098, 0.6918], ["N", 0.9842, 0.5252, 0.7614], ["Al", 0.9982, 0.827, 0.9541], ["Ba", 0.5229, 0.8169, 0.5915], ["Ba", 0.6771, 0.3743, 0.746], ["Ba", 0.7408, 0.2286, 0.7994], ["O", 0.3436, 0.1866, 0.5643], ["N", 0.0349, 0.3342, 0.7949], ["Ba", 0.1467, 0.1255, 0.6413], ["Ba", 0.9244, 0.1797, 0.7005], ["Ba", 0.7168, 0.4144, 0.6624], ["O", 0.1542, 0.6966, 0.9199], ["O", 0.6741, 0.065, 0.6195], ["Al", 0.5019, 0.8291, 0.9472], ["Ba", 0.3254, 0.0141, 0.6004], ["Ba", 0.7682, 0.7955, 0.6402], ["N", 0.5602, 0.8798, 0.9143], ["O", 0.5238, 0.0443, 0.7728], ["N", 0.5012, 0.4939, 0.5655], ["N", 0.4151, 0.3794, 0.7311], ["N", 0.6121, 0.7571, 0.8407], ["O", 0.8597, 0.1573, 0.5618], ["O", 0.3162, 0.6918, 0.5615], ["O", 0.0045, 0.0023, 0.5625], ["O", 0.5186, 0.0262, 0.5661], ["Al", 0.9992, 0.1483, 0.5754], ["O", 0.3463, 0.0453, 0.6492], ["Al", 0.3404, 0.9974, 0.954], ["Ba", 0.6193, 0.0171, 0.7333], ["O", 0.6796, 0.1416, 0.8477], ["Al", 0.4633, 0.311, 0.819], ["Al", 0.6859, 0.2972, 0.8581], ["O", 0.5222, 0.2786, 0.8481], ["Al", 0.1743, 0.0735, 0.9343], ["N", 0.8186, 0.7011, 0.5657], ["Al", 0.4447, 0.5903, 0.8428], ["Al", 0.9977, 0.3621, 0.7616], ["Ba", 0.4297, 0.3411, 0.8909], ["Al", 0.3484, 0.3336, 0.5791], ["Ba", 0.5868, 0.6242, 0.7107], ["N", 0.6659, 0.3459, 0.9642], ["N", 0.1673, 0.8401, 0.9651], ["Ba", 0.1238, 0.3577, 0.948], ["Ba", 0.528, 0.9982, 0.6609], ["Ba", 0.2763, 0.016, 0.7745], ["N", 0.026, 0.8876, 0.9215], ["Ba", 0.7361, 0.2728, 0.5879], ["Ba", 0.8338, 0.9732, 0.9317], ["Ba", 0.2404, 0.667, 0.7392], ["Al", 0.8525, 0.1559, 0.63], ["Al", 0.9857, 0.8453, 0.5767], ["O", 0.1694, 0.2106, 0.9199], ["Ba", 0.9757, 0.6381, 0.6254], ["Al", 0.1646, 0.6871, 0.5741], ["O", 0.5871, 0.3612, 0.7945], ["N", 0.1777, 0.2697, 0.689], ["Ba", 0.7363, 0.609, 0.8182], ["N", 0.0024, 0.5192, 0.9633], ["O", 0.5094, 0.6446, 0.6253], ["O", 0.1335, 0.8273, 0.5631], ["O", 0.1126, 0.8161, 0.7416], ["Ba", 0.3383, 0.7031, 0.886], ["Al", 0.667, 0.5653, 0.5825], ["Ba", 0.319, 0.9968, 0.8441], ["Al", 0.8317, 0.5033, 0.9612], ["O", 0.1542, 0.8159, 0.8758], ["O", 0.3162, 0.6709, 0.9619], ["O", 0.8126, 0.6472, 0.7377], ["Al", 0.9609, 0.6772, 0.7574]]}, "definitions": "The barrier for holes is the channel's valence edge less the insulator's, and that for electrons is the insulator's conduction edge less the channel's. By our own rule, the glass's valence edge passes over one filled level for every 20 anions, which in oxides usually puts it 0.2 to 0.7 eV under the highest, and with nitrogen can put it further. Its conduction edge passes over up to as many empty levels that are spread over fewer than ten atoms.", "run_times": ["r²SCAN and HSE06 on the channel's crystal (4 atoms): 11 s on 16 vCPUs (Intel Xeon).", "melt, quench and vibrations of the glass with PET-MAD, 6 runs (102 atoms): 1,482 to 1,594 s each on 4 vCPUs (AMD EPYC).", "r²SCAN relaxation of the glass in the DFT code, 6 runs (102 atoms): 341 to 949 s each on 16 vCPUs (Intel Xeon).", "levels of the glass in the DFT code, once with HSE06 and twice with dielectric-dependent PBE0, 6 runs (102 atoms): 366 to 526 s each on 16 vCPUs (Intel Xeon).", "melt and quench of the insulator on the channel with PET-MAD, 10 runs (288 atoms): 949 to 1,962 s each on 16 vCPUs (AMD EPYC, Intel Xeon).", "r²SCAN relaxation of the stack in the DFT code, 10 runs (378 atoms): 636 to 1,596 s each on 16 vCPUs (Intel Xeon)."]}